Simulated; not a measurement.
{"formula": "MgNi3Zn2", "space_group": "P4/mmm", "property": "relaxed structure and formation energy", "method": {"name": "r²SCAN", "program": "dft", "known_error": "On alloys and other crystals with few anions or none in our tests, it missed measured formation enthalpies by 0.05 eV per atom and volumes by 1.5% on average. Its competing phases and elements may have used any of our builds. Put on one zero, their energies agreed within 0.13 meV per atom in nine of ten, but about one magnetic run in fifty ended in another state."}, "notes": ["A learned potential took the relaxation's first steps, and DFT finished it. No distortion of lower symmetry was looked for, except any that an order of spins or orbitals brings, so the crystal may be unstable against one.", "The hull is built from a list of measured and predicted phases of these elements, in the same method. Most of those were relaxed by a learned potential and then loosely by DFT, which in a few left the potential's cell as it was.", "In our tests the cohesive energies of 22 transition metals missed by 0.4 eV per atom on average, and a compound carries its elements' errors in proportion.", "The states at the Fermi level are averaged over about 0.1 eV.", "A label such as Ni1 counts that element's sites, in the structure's order.", "The formation energy is relative to hcp Mg, ferromagnetic fcc Ni and hcp Zn.", "Our list of phases has no other structure of this formula, so none was compared."], "structure": {"cell": {"a": 2.788, "c": 9.463}, "sites": [["Mg", "1a", 0, 0, 0], ["Ni", "1d", 0.5, 0.5, 0.5], ["Ni", "2h", 0.5, 0.5, 0.187], ["Zn", "2g", 0, 0, 0.341]], "relaxed_in": "r²SCAN", "before_relaxation": {"source": "a calculated one from the Alexandria database", "space_group": "P4/mmm", "cell": {"a": 2.823, "c": 9.595}, "sites": [["Mg", "1a", 0, 0, 0], ["Ni", "1d", 0.5, 0.5, 0.5], ["Ni", "2h", 0.5, 0.5, 0.1846], ["Zn", "2g", 0, 0, 0.3402]]}}, "values": {"formation_energy_eV_per_atom": -0.197, "energy_above_hull_meV_per_atom": 36, "cohesive_energy_eV_per_atom": 3.3, "band_gap_eV": 0.0, "states_at_fermi_level_per_eV_per_atom": 0.29, "unenhanced_sommerfeld_coefficient_mJ_per_K2_per_mol_of_atoms": 0.67, "density_g_per_cm3": 7.48, "volume_Å3_per_atom": 12.26, "magnetic_order": "none", "dimensions_of_bonding": 3, "is_polar": false, "nearest_neighbours_Å": {"Ni–Zn": 2.45, "Mg–Ni": 2.65}, "neighbours": {"Mg": "8 Ni at 2.65 Å and 4 Mg at 2.79 Å [cuboctahedron]", "Ni1": "8 Zn at 2.48 Å and 4 Ni at 2.79 Å", "Ni2": "4 Zn at 2.45 Å, 4 Mg at 2.65 Å and 4 Ni at 2.79 Å", "Zn": "8 Ni (4 at 2.45 and 4 at 2.48 Å) and 4 Zn at 2.79 Å"}, "shortest_distances_of_other_pairs_Å": {"Mg–Zn": 3.23}, "lowest_mixture_of_other_formulas": [{"formula": "NiZn", "space_group": "P4/mmm", "share_of_atoms": 0.5, "formation_energy_eV_per_atom": -0.254, "structure_is_from": "the Materials Project"}, {"formula": "MgNi2", "space_group": "P6_3/mmc", "share_of_atoms": 0.25, "formation_energy_eV_per_atom": -0.167, "structure_is_from": "the Materials Project"}, {"formula": "MgNiZn", "space_group": "Imma", "share_of_atoms": 0.25, "formation_energy_eV_per_atom": -0.257, "structure_is_by_analogy": true}], "energy_above_that_mixture_meV_per_atom": 36}, "notes_on_the_results": {"notes": ["No lower state came from starting with parallel spins."]}, "run_times": {"relaxation_and_ground_state": ["The learned potential PET-OMat, first guess at the structure, which DFT may not use (6 atoms): 8 s on 4 vCPUs (AMD EPYC).", "r²SCAN single point, 5 runs (6 atoms): from 6 s (486 k-points, light settings) to 12 s (1,176 k-points) on 4 vCPUs (AMD EPYC), summing to 47 s.", "r²SCAN relaxation (6 atoms, 484 k-points, 6 steps): 15 s on 4 vCPUs (AMD EPYC).", "r²SCAN relaxation (6 atoms, 1,176 k-points, 4 steps): 8 s on 16 vCPUs (AMD EPYC).", "r²SCAN single point with band energies (6 atoms, 588 k-points, bands at 288 k-points): 13 s on 4 vCPUs (AMD EPYC).", "Together these used 7.7 vCPU-minutes."]}}